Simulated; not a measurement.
{"formula": "FeTiTaO6", "space_group": "P4_2nm", "property": "band gap", "method": {"name": "HSE06, without phonons or spin–orbit coupling, but for the values that name the coupling", "program": "dft", "known_error": "In our tests on 44 magnetic insulators of 3d metals, HSE06 missed the measured gap, mostly an edge of absorption, by 0.7 eV on average, and was usually too wide."}, "notes": ["Whether the gap is direct is judged in the zone of the magnetic cell, which is twice as large as the crystal's primitive cell and folds its bands.", "Excitations within a partly filled d shell can absorb light far below this gap.", "That is with the moments along c, and is only an estimate, since a magnet's band edges may be other states in the two methods.", "The remaining notes are on the crystal's structure and ground state.", "r²SCAN+U can choose the wrong magnetic order, or give one to a crystal that really has none."], "structure": {"cell": {"a": 4.654, "c": 9.057}, "sites": [["Fe", "2a", 0, 0, 0], ["Ti", "2a", 0, 0, 0.3319], ["Ta", "2a", 0, 0, 0.6661], ["O", "4c", 0.1928, 0.1928, 0.4977], ["O", "4c", 0.1971, 0.1971, 0.1698], ["O", "4c", 0.2004, 0.2004, 0.8282]], "relaxed_in": "r²SCAN+U (U = 2.5 eV on Fe and 1.4 eV on Ti)", "starting_structure": "a calculated one from the Materials Project"}, "values": {"band_gap_eV": 3.44, "gap_type": "indirect, but nearly direct", "least_direct_gap_eV": 3.46, "band_gap_with_spin_orbit_eV": 3.43, "sizes_of_the_largest_moments_within_atomic_spheres_μB": {"Fe": 4.07}}, "ground_state": {"method": "r²SCAN+U", "program": "dft", "energy_above_hull_meV_per_atom": 14, "band_gap_eV": 2.42, "band_gap_with_spin_orbit_eV": 2.42, "magnetic_order": "antiferromagnetic"}, "notes_on_the_results": {"notes": ["The gap with spin–orbit coupling is HSE06's, less the 0.01 eV that the coupling takes from the gap in r²SCAN+U on this structure."]}, "run_times": {"this_property": ["HSE06 single point with band energies (36 atoms, 45 k-points, bands at 10 k-points, spin-polarised): 3.0 min on 32 vCPUs (AMD EPYC)."]}}